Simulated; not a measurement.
{"formula": "Y2Al2SnSi", "space_group": "Amm2", "property": "electric field gradients and quadrupole couplings", "method": {"name": "r²SCAN", "program": "dft", "known_error": "In our tests on 74 crystals, 83 quadrupole couplings of various elements lay typically 10% from the measured ones, and within 25% four times in five, though small ones can be far off."}, "notes": ["The gradients are for atoms at rest. Vzz is the tensor's principal value of largest size. A coupling is the size of eQVzz/h, for the isotope's tabulated quadrupole moment Q (Stone, IAEA, INDC(NDS)-0833, 2021). A site's number counts its element's sites in the structure's order.", "Spin–orbit coupling is left out, which can move the gradients at and beside Sn. In our tests it moved some heavy elements' by next to nothing, and Bi's in Bi₂Se₃ by over half."], "caution": "Some of these results are doubtful; see the notes after them.", "values": {"sites": {"Y1": {"Vzz_1e21_V_per_m2": -0.61, "asymmetry": 0.89}, "Y2": {"Vzz_1e21_V_per_m2": 0.82, "asymmetry": 0.25}, "Al": {"Vzz_1e21_V_per_m2": -1.66, "asymmetry": 0.56, "Vzz_axis": "at 83° to its shortest bond (to Si)", "isotope": "27Al", "quadrupole_coupling_size_MHz": 5.9, "highest_NQR_line_MHz": 1.68}, "Sn": {"Vzz_1e21_V_per_m2": -9.68, "asymmetry": 0.98}, "Si": {"Vzz_1e21_V_per_m2": 2.17, "asymmetry": 0.41}}}, "structure": {"cell": {"a": 5.907, "b": 4.106, "c": 10.689}, "sites": [["Y", "2a", 0, 0, 0], ["Y", "2b", 0.5, 0, 0.3769], ["Al", "4c", 0.2662, 0, 0.6755], ["Sn", "2a", 0, 0, 0.2884], ["Si", "2b", 0.5, 0, 0.079]], "relaxed_in": "r²SCAN", "starting_structure": "a calculated one from the Open Quantum Materials Database"}, "ground_state": {"method": "r²SCAN", "program": "dft", "energy_above_hull_meV_per_atom": 49, "magnetic_order": "none"}, "notes_on_the_results": {"notes": ["By Löwdin's projections, Al's p orbital along the axis of Vzz holds 0.88 electrons, and the two across it 0.65 each on average. These counts move charge from anions to cations, so they compare only between sites with like neighbours, and to about 0.03 electron. In our tests such counts followed large changes of a gradient, but not always those of about 10%.", "At Y1, Y2, Sn and Si, a coarser mesh of k-points may change the gradient by up to a quarter, or by 0.04 × 10²¹ V/m² where it is small.", "Where the asymmetry is near 1, Vzz's sign and axis say little."]}, "run_times": {"this_property": ["r²SCAN single point with electric field gradients, 2 runs (6 atoms): 11 s (1,536 k-points) and 15 s (3,072 k-points) on 16 vCPUs (AMD EPYC).", "r²SCAN single point (6 atoms, 672 k-points): 21 s on 4 vCPUs (AMD EPYC).", "Together these used 8.3 vCPU-minutes."]}}